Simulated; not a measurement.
{"formula": "Mg16RhAl12", "space_group": "R3m", "property": "orbital make-up of the electronic states", "method": {"name": "r²SCAN, with Löwdin's projections of the states", "program": "our DFT code", "known_error": "In our tests on 61 crystals, our DFT code and VASP agreed within 0.05 eV on a centre and 1 point on a share nine times in ten, but another choice of orbitals often changes a share by 10 to 60% of itself, and typically moves a centre by 0.1 eV, or by 0.3 for an early metal's d and 0.7 for a metal's p."}, "notes": ["Our DFT code projects the states on free atoms' orbitals, made orthogonal by Löwdin's method, and our own script averages over energy, so counts and shares are approximate.", "A shell's centre is the mean energy of the middle 80% of its filled states, over all its element's atoms, and its marks are the means around their 10% and 90% points. Its count includes its share of the bonds, so a formally empty shell has one too.", "Energies are from the Fermi level, and states are counted down to −12 eV, or −17 for Al 3p. A shell may have gaps between its marks, so its centre is a mean and needn't be a level. Weight in a distant band can pull a mark far out, and the centre too.", "Densities of states are of both spins, and are converged to about 5%, except beside narrow peaks and in dips. Those at the Fermi level are averaged over about 0.1 eV, so beside a steep edge they take in its tail."], "caution": "Some of these results are doubtful; see the notes after them.", "structure": {"cell": {"a": 14.462, "c": 9.222}, "sites": [["Mg", "3a", 0, 0, 0], ["Mg", "9b", 0.0867, 0.9133, 0.4915], ["Mg", "9b", 0.1187, 0.8813, 0.8942], ["Mg", "9b", 0.1975, 0.8025, 0.1295], ["Mg", "18c", 0.042, 0.3575, 0.3744], ["Rh", "3a", 0, 0, 0.2773], ["Al", "9b", 0.2037, 0.7963, 0.6178], ["Al", "9b", 0.2698, 0.7302, 0.3922], ["Al", "18c", 0.1527, 0.4858, 0.8602]], "relaxed_in": "r²SCAN", "starting_structure": "a calculated one from the Materials Project"}, "values": {"filled_shells": {"Rh 4d": {"electrons_per_atom": 8.7, "centre_eV": -2.57, "lower_mark_eV": -4.2, "upper_mark_eV": -1.2}, "Al 3p": {"electrons_per_atom": 3.0, "centre_eV": -3.27, "lower_mark_eV": -6.6, "upper_mark_eV": -0.8}}, "states_at_the_fermi_level_per_eV_per_atom": 0.35, "mean_states_per_eV_per_atom_in_ranges_from_the_fermi_level": {"−1.5 to 0 eV": 0.36, "−0.3 to 0 eV": 0.31, "0 to 0.3 eV": 0.35, "0 to 1.5 eV": 0.4}, "shares_at_the_fermi_level_percent": {"Al 3p": 37, "Rh 4d": 4, "the rest": 59}, "states_at_the_fermi_level_per_eV_per_atom_of_its_element": {"Rh 4d": 0.44, "Al 3p": 0.31}}, "ground_state": {"method": "r²SCAN", "program": "our DFT code", "energy_above_hull_meV_per_atom": 44, "magnetic_order": "none"}, "notes_on_the_results": {"notes": ["Within 1.5 eV of the Fermi level the density of states, per eV and atom and averaged over about 0.1 eV, is highest (0.45) at +1.35 eV. Within 1.5 eV of the Fermi level it is lowest (0.28) at −0.35 eV.", "The rest of the states lies in shells that aren't named, such as most elements' outer s, or in no orbital, as between the atoms. At the Fermi level it is so large that the named shells are a poor description. Most metals' empty p shells aren't projected on, so their neighbours' counts and shares take in part of that weight."]}, "run_times": {"this_property": ["Our DFT code, r²SCAN single point with density of states (29 atoms, 5×5×5 k-mesh, 9×9×9 k-mesh for the density of states): 2.8 min on 16 vCPUs (Intel Xeon)."]}}